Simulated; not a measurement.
{"material": "amorphous SiO₂/largely crystalline HfO₂ with an oxide layer of 50% C and 50% Ta", "family": "dipole layers between amorphous silica and largely crystalline hafnia", "design": {"dopant": "Ta", "codopant": "C", "share": 50}, "added_cations_1e14_per_cm2": {"C": 3.63, "Ta": 3.63}, "method": "Learned potentials made this structure. NEP89 quenched the two films, and PET-MAD relaxed them, and then, with every mass set to 25 u, melted the middle of the stack at 5000 K, held it at 3200 K for 4.5 ps, cooled it to 1400 K in 9 ps and then to 100 K, and relaxed it. r²SCAN at 500 eV (PAW, Γ point, dipole correction) then relaxed it for up to 12 steps, towards 0.12 eV/Å. Atoms tagged 0 stayed where the potentials put them, and those tagged 2 moved as one body. The undoped stacks' and crystalline oxides' values were calculated beforehand in the DFT code, with the same PAW files. A threshold shift is the vacuum step of a blank, which is the same stack with a layer of HfO₂, less this stack's. In trials with C alone, no chain of bonds joined the silica to the hafnia in 12 of 16 cells. The shift of such a cell is that of two separate faces with the oxide between them, and not of a bonded gate stack. About half of the carbon was free CO₂.", "check_against_measurements": "This method missed its check: for six elements, differences between mean shifts were 0.32 V off, where 0.25 was allowed and predicting no change gives 0.44. That supports a large change's direction, and not its size. The other quantities are unchecked.", "limits": "There is no silicon channel, gate metal or fixed charge, and the layer was put at the interface by hand. The potentials have no explicit long-range electrostatics. PET-MAD's energies favour large dipoles more than r²SCAN's do, so it probably exaggerates differences between layers. The slab's free faces can set its gap. The melt's height is fixed by an assumed volume for each oxide, which the added thickness mostly repeats.", "note": "This is one small glass. Its step scatters from glass to glass by 0.6 to 1.2 V, depending on the layer, so only the mean of many is a prediction. A state's shares are as the DFT code divides it among the atoms, and another division would give other shares.", "zero_of_the_shifts": "The blank only adds HfO₂ to HfO₂, which should shift nothing, yet its vacuum step lies 0.26 ± 0.05 V from that of the stack with no layer, for an unknown cause. So the zero of these shifts is unsure by about that much, and those from the blank were mostly more negative than the measured ones.", "threshold_shift_of_all_cells_V": {"mean": -0.28, "standard_error": 0.088, "cells": 122, "mean_from_the_stack_with_no_layer": -0.017}, "r2SCAN": {"vacuum_step_hafnia_less_silica_eV": -1.137, "slab_gap_eV": 4.158, "highest_filled_state_shares": {"O": 0.95, "Si": 0.0, "Hf": 0.05, "C": 0.0, "Ta": 0.0}, "lowest_empty_state_shares": {"O": 0.34, "Si": 0.01, "Hf": 0.04, "C": 0.01, "Ta": 0.6}, "threshold_shift_V": -0.867, "largest_force_left_eV_per_angstrom": 1.709, "dopants": {"C": {"effective_coordination_number": 2.23, "oxygen_bond_angstrom": 1.199, "share_of_its_oxygens_on_Si": 0.0, "share_of_its_oxygens_on_Hf": 0.33}, "Ta": {"effective_coordination_number": 4.58, "oxygen_bond_angstrom": 1.9, "share_of_its_oxygens_on_Si": 0.4, "share_of_its_oxygens_on_Hf": 0.27}}, "Si_O_Si_bridges": 45, "oxygens_on_one_Si": 6, "O_O_bonds": 0}, "structure_from_the_learned_potentials": {"cell_angstrom": [10.5, 10.5, 31.0], "elements": "O O Si O Si Si Si O O O O Si O O O O O O O Si O Si O Si O Si Si O O Si O Si O O O O O Si O O Si O Si Si O O Si O O O O Si Si O O O Si O Si O O O O O O O O Si O Si Si O Hf O O Hf O Hf O O Hf O Hf O O O O O Hf Hf O O Hf O O O O Hf O O Hf O O O O O O O Hf Hf O O O O Hf O Hf O Hf Hf O O Hf Hf Hf O O Hf O O Hf O Hf O O O O Hf O Hf O O O O O O O C O Ta C O Ta O O O O C O O Ta O O Ta O O C O O O", "tags": "01110001101101101001010101101101101111000100010111111011000110001001110122111111122221211221121121211211112212212122222112221121222221112211212111111111111111111111111111", "positions_angstrom": [[1.367, 3.552, 9.38], [1.349, 4.93, 11.648], [6.756, 5.039, 9.856], [4.003, 5.077, 12.492], [2.68, 0.043, 7.585], [1.785, 3.06, 7.884], [7.221, 2.867, 6.269], [4.711, 0.417, 12.229], [2.098, 0.369, 11.812], [1.906, 1.447, 7.817], [7.22, 0.439, 11.721], [3.396, 9.931, 12.163], [5.672, 4.278, 8.972], [0.307, 9.306, 12.411], [6.417, 9.358, 13.642], [3.459, 10.0, 8.931], [2.356, 3.162, 13.758], [0.466, 3.497, 6.959], [2.461, 7.602, 8.911], [0.798, 2.709, 13.519], [6.526, 1.433, 5.868], [10.034, 5.292, 14.851], [8.234, 2.994, 7.621], [8.201, 10.177, 10.695], [9.153, 5.465, 6.891], [5.353, 5.923, 12.235], [6.378, 2.827, 14.285], [6.089, 9.77, 7.102], [9.638, 0.547, 11.031], [6.176, 0.308, 12.93], [8.081, 5.749, 9.21], [10.317, 8.591, 11.045], [0.616, 2.573, 11.833], [5.876, 3.805, 6.482], [8.982, 8.808, 14.929], [8.694, 8.659, 11.018], [5.835, 6.101, 10.699], [1.65, 3.508, 10.942], [10.291, 7.312, 8.204], [7.688, 7.738, 7.68], [4.943, 3.433, 7.793], [0.336, 1.147, 13.674], [8.811, 6.591, 8.012], [9.366, 3.856, 6.739], [3.839, 0.305, 6.437], [3.633, 8.717, 11.071], [5.399, 0.698, 6.834], [3.161, 3.035, 11.304], [9.216, 4.968, 12.034], [6.683, 5.375, 12.994], [3.471, 9.254, 13.67], [0.083, 5.818, 12.111], [7.775, 4.348, 12.352], [5.242, 8.067, 8.892], [7.244, 3.894, 10.9], [10.386, 3.748, 14.359], [3.756, 8.474, 9.463], [8.5, 3.417, 5.35], [6.584, 8.789, 8.269], [4.972, 3.027, 13.498], [0.114, 6.267, 13.666], [1.533, 9.385, 7.289], [3.312, 3.668, 7.582], [7.314, 9.8, 9.318], [6.41, 1.212, 14.262], [0.505, 9.265, 9.681], [5.182, 1.82, 8.024], [0.45, 0.436, 12.146], [7.73, 3.154, 13.423], [3.637, 3.538, 12.793], [1.046, 8.33, 8.468], [0.172, 7.032, 11.084], [8.499, 9.572, 24.116], [5.001, 0.508, 25.643], [1.442, 6.736, 21.614], [1.453, 0.084, 20.389], [8.591, 1.66, 16.182], [4.998, 5.232, 20.367], [8.462, 9.264, 21.977], [5.026, 4.012, 22.014], [10.227, 2.748, 21.481], [10.247, 5.44, 23.835], [1.495, 4.321, 24.12], [3.249, 0.184, 23.832], [3.248, 5.432, 23.825], [10.311, 9.302, 20.088], [10.249, 0.189, 23.824], [6.648, 3.798, 19.994], [1.65, 5.185, 20.202], [6.749, 6.908, 25.217], [1.497, 0.506, 25.645], [2.018, 4.844, 18.116], [4.813, 10.489, 20.256], [1.494, 2.948, 25.594], [3.122, 7.357, 17.187], [8.744, 6.7, 21.315], [4.994, 2.95, 25.598], [8.284, 5.06, 20.048], [3.247, 2.906, 23.638], [0.232, 2.198, 16.883], [6.705, 2.487, 21.537], [8.496, 5.76, 25.651], [5.172, 9.23, 21.818], [1.5, 4.033, 21.955], [3.33, 3.947, 20.099], [1.44, 9.314, 22.061], [10.248, 8.163, 23.637], [6.748, 8.161, 23.634], [6.827, 7.772, 21.501], [10.249, 6.91, 25.222], [4.998, 5.758, 25.639], [1.459, 1.528, 21.799], [10.249, 2.913, 23.637], [8.431, 4.026, 21.905], [3.249, 6.905, 25.213], [3.248, 8.157, 23.629], [10.25, 1.656, 25.218], [6.75, 0.189, 23.826], [6.749, 1.654, 25.222], [3.242, 2.592, 21.547], [1.653, 10.464, 17.985], [8.5, 0.506, 25.644], [1.498, 9.571, 24.116], [3.249, 1.655, 25.222], [10.31, 7.951, 21.543], [5.032, 6.718, 21.841], [8.498, 8.202, 25.59], [3.249, 7.808, 21.515], [4.998, 8.2, 25.587], [8.5, 2.948, 25.592], [4.998, 4.317, 24.119], [6.749, 5.436, 23.828], [8.499, 4.323, 24.122], [6.696, 0.87, 20.07], [6.684, 6.354, 20.052], [5.471, 5.844, 17.763], [1.5, 8.2, 25.588], [5.0, 9.571, 24.116], [3.039, 9.258, 20.2], [8.629, 0.081, 20.296], [1.5, 5.759, 25.646], [4.934, 1.459, 21.798], [6.743, 2.91, 23.641], [8.526, 1.526, 21.757], [0.39, 5.759, 16.121], [7.175, 8.106, 17.582], [4.758, 9.159, 16.15], [2.352, 0.593, 17.287], [10.234, 4.259, 20.032], [6.922, 5.362, 16.476], [9.934, 8.708, 15.562], [3.211, 1.217, 19.936], [1.489, 6.422, 17.495], [7.469, 8.798, 19.731], [8.362, 9.936, 18.133], [6.368, 3.707, 15.673], [5.063, 8.968, 18.831], [7.658, 8.932, 18.416], [8.037, 5.069, 17.906], [0.615, 6.804, 19.071], [5.054, 8.403, 14.418], [3.048, 1.19, 16.601], [10.252, 1.338, 19.927], [5.0, 7.769, 17.45], [8.47, 5.501, 15.229], [4.959, 7.275, 12.93], [9.658, 1.927, 16.538], [0.398, 8.598, 16.214], [5.871, 6.945, 15.568], [3.375, 6.455, 19.971]]}, "structure_after_r2SCAN": {"cell_angstrom": [10.5, 10.5, 31.0], "elements": "O O Si O Si Si Si O O O O Si O O O O O O O Si O Si O Si O Si Si O O Si O Si O O O O O Si O O Si O Si Si O O Si O O O O Si Si O O O Si O Si O O O O O O O O Si O Si Si O Hf O O Hf O Hf O O Hf O Hf O O O O O Hf Hf O O Hf O O O O Hf O O Hf O O O O O O O Hf Hf O O O O Hf O Hf O Hf Hf O O Hf Hf Hf O O Hf O O Hf O Hf O O O O Hf O Hf O O O O O O O C O Ta C O Ta O O O O C O O Ta O O Ta O O C O O O", "tags": "01110001101101101001010101101101101111000100010111111011000110001001110122111111122221211221121121211211112212212122222112221121222221112211212111111111111111111111111111", "positions_angstrom": [[1.367, 3.552, 9.38], [1.46, 4.818, 11.706], [6.776, 5.013, 9.855], [4.108, 4.969, 12.581], [2.68, 0.043, 7.585], [1.785, 3.06, 7.884], [7.221, 2.867, 6.269], [4.641, 0.242, 12.463], [2.056, 0.235, 11.732], [1.906, 1.447, 7.817], [7.127, -0.148, 11.916], [3.315, 9.796, 12.187], [5.672, 4.278, 8.972], [0.27, 9.16, 12.375], [6.079, 9.254, 14.162], [3.459, 10.0, 8.931], [2.494, 2.93, 13.698], [0.466, 3.497, 6.959], [2.461, 7.602, 8.911], [0.933, 2.492, 13.448], [6.526, 1.433, 5.868], [10.198, 4.972, 14.862], [8.234, 2.994, 7.621], [8.16, 9.973, 10.748], [9.153, 5.465, 6.891], [5.435, 5.855, 12.277], [6.534, 2.679, 14.21], [6.089, 9.77, 7.102], [9.519, 0.431, 11.104], [6.111, 0.038, 13.149], [8.081, 5.749, 9.21], [10.348, 8.447, 10.996], [0.709, 2.449, 11.774], [5.876, 3.805, 6.482], [9.107, 8.752, 14.872], [8.735, 8.452, 10.874], [5.863, 6.047, 10.724], [1.733, 3.43, 10.93], [10.291, 7.312, 8.204], [7.688, 7.738, 7.68], [4.943, 3.433, 7.793], [0.393, 0.971, 13.621], [8.811, 6.591, 8.012], [9.366, 3.856, 6.739], [3.839, 0.305, 6.437], [3.65, 8.655, 11.059], [5.399, 0.698, 6.834], [3.266, 2.977, 11.243], [9.312, 4.914, 12.036], [6.794, 5.308, 12.986], [3.158, 9.0, 13.616], [0.204, 5.714, 12.168], [7.867, 4.283, 12.313], [5.242, 8.067, 8.892], [7.322, 3.861, 10.854], [10.49, 3.485, 14.27], [3.756, 8.474, 9.463], [8.5, 3.417, 5.35], [6.584, 8.789, 8.269], [5.133, 2.868, 13.398], [0.272, 6.048, 13.764], [1.533, 9.385, 7.289], [3.312, 3.668, 7.582], [7.314, 9.8, 9.318], [6.582, 1.081, 14.278], [0.505, 9.265, 9.681], [5.182, 1.82, 8.024], [0.413, 0.274, 12.113], [7.847, 3.028, 13.305], [3.77, 3.399, 12.759], [1.046, 8.33, 8.468], [0.301, 6.921, 11.123], [8.909, 7.977, 24.124], [5.411, -1.088, 25.652], [1.861, 5.162, 21.729], [1.883, -1.434, 20.367], [8.517, 1.036, 16.717], [5.354, 3.733, 20.46], [8.862, 7.695, 21.955], [5.406, 2.456, 22.029], [10.625, 1.179, 21.505], [10.656, 3.844, 23.843], [1.904, 2.725, 24.128], [3.659, -1.411, 23.84], [3.657, 3.836, 23.834], [10.74, 7.813, 20.076], [10.659, -1.406, 23.832], [7.056, 2.304, 20.024], [2.013, 3.647, 20.313], [7.158, 5.312, 25.225], [1.906, -1.089, 25.653], [2.154, 3.577, 18.146], [5.242, 9.026, 20.243], [1.904, 1.353, 25.602], [2.977, 6.36, 17.603], [9.094, 5.146, 21.418], [5.403, 1.354, 25.606], [8.68, 3.562, 20.134], [3.656, 1.31, 23.646], [0.344, 1.366, 16.72], [7.125, 0.954, 21.546], [8.906, 4.164, 25.659], [5.602, 7.676, 21.739], [1.901, 2.448, 21.982], [3.688, 2.442, 20.105], [1.899, 7.725, 22.013], [10.657, 6.567, 23.646], [7.157, 6.566, 23.642], [7.237, 6.245, 21.511], [10.658, 5.314, 25.231], [5.408, 4.163, 25.648], [1.875, -0.046, 21.813], [10.659, 1.318, 23.645], [8.82, 2.468, 21.934], [3.659, 5.309, 25.221], [3.658, 6.562, 23.637], [10.659, 0.061, 25.226], [7.159, -1.407, 23.835], [7.159, 0.059, 25.23], [3.644, 1.053, 21.554], [1.931, 9.487, 17.973], [8.909, -1.089, 25.652], [1.908, 7.976, 24.124], [3.658, 0.059, 25.23], [10.727, 6.376, 21.478], [5.403, 5.184, 21.897], [8.907, 6.606, 25.598], [3.634, 6.304, 21.521], [5.407, 6.604, 25.596], [8.91, 1.353, 25.6], [5.407, 2.721, 24.127], [7.159, 3.84, 23.836], [8.908, 2.728, 24.13], [7.133, -0.624, 20.139], [7.033, 4.825, 20.091], [5.746, 5.242, 17.662], [1.91, 6.604, 25.597], [5.409, 7.975, 24.124], [3.514, 7.713, 20.096], [9.045, -1.437, 20.325], [1.91, 4.163, 25.654], [5.34, -0.066, 21.813], [7.153, 1.314, 23.649], [8.942, -0.024, 21.812], [0.596, 5.089, 16.202], [7.974, 6.748, 17.368], [3.986, 8.452, 16.253], [2.59, -0.205, 17.436], [10.61, 2.713, 20.086], [7.407, 4.813, 16.789], [9.92, 8.305, 15.584], [3.626, -0.28, 19.948], [1.519, 5.19, 17.801], [7.958, 7.204, 19.625], [8.729, 8.674, 18.199], [6.608, 3.451, 15.621], [5.669, 8.089, 18.42], [8.201, 7.534, 18.351], [8.441, 3.902, 17.971], [0.669, 5.318, 19.468], [4.663, 8.151, 14.51], [3.212, 0.613, 16.918], [10.659, -0.178, 19.961], [4.775, 6.933, 17.25], [8.673, 5.199, 15.298], [5.01, 7.242, 12.883], [9.678, 1.2, 16.717], [0.253, 7.856, 16.279], [5.52, 6.649, 15.521], [3.709, 4.935, 20.022]]}, "run_times": ["melt and quench of 2 cells with the learned potential PET-MAD, 64 runs (170 atoms): 2,721 to 7,234 s each on 4 vCPUs (AMD EPYC, Intel Xeon).", "r²SCAN relaxation, 125 runs (170 atoms): 143 to 1,451 s each on 16 vCPUs (AMD EPYC, Intel Xeon).", "HSE06 single point, 4 runs (170 atoms): 526 to 774 s each on 16 vCPUs (AMD EPYC, Intel Xeon)."]}